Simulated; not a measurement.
{"formula": "Ca4BiNSe", "space_group": "Cmcm", "property": "band gap under pressure", "method": {"name": "r²SCAN+rVV10, from cells of slightly less and more volume with the shape and atoms relaxed, at 0 K", "program": "dft", "known_error": "In our tests of r²SCAN on nine mostly stiff crystals without moments, the gap's dE/d ln V was on average 1.0 eV from the measured one and its dE/dP 7 meV per GPa, though a soft crystal's error per GPa can be many times that."}, "notes": ["The slopes leave out spin–orbit coupling, which can change them.", "The remaining notes are on the crystal's structure and ground state.", "Without spin–orbit coupling, the gap in r²SCAN+rVV10 of a compound of Pb, Bi or Po can be far wider than the real one, as it is in PbTe and Bi₂Te₃.", "With spin–orbit coupling a gap in r²SCAN+rVV10 is usually too narrow, so it needn't be nearer the real one than the gap without."], "values": {"gap_slope_with_pressure_meV_per_GPa": -44.4, "gap_slope_with_log_volume_eV": 2.31, "least_direct_gap_slope_with_log_volume_eV": 1.92, "hydrostatic_bulk_modulus_GPa": 52.2}, "structure": {"cell": {"a": 6.67, "b": 15.609, "c": 6.694}, "sites": [["Ca", "4c", 0, 0.0895, 0.25], ["Ca", "4c", 0, 0.4051, 0.25], ["Ca", "8d", 0.25, 0.25, 0], ["Bi", "4c", 0, 0.6046, 0.25], ["N", "4c", 0, 0.247, 0.25], ["Se", "4c", 0, 0.8877, 0.25]], "relaxed_in": "r²SCAN+rVV10", "starting_structure": "a calculated one from the Alexandria database"}, "ground_state": {"method": "r²SCAN+rVV10", "program": "dft", "energy_above_hull_meV_per_atom": 92, "band_gap_eV": 1.09, "band_gap_with_spin_orbit_eV": 0.75, "magnetic_order": "none"}, "notes_on_the_results": {"notes": ["With 2% less and more volume (steps of 0.02 in ln V), and the shape and atoms relaxed, the pressure changes by +1.09 and −1.00 GPa, which is a bulk modulus of 52.2 GPa. Each 1% of volume changes a by 0.32%, b by 0.35% and c by 0.33%.", "The r²SCAN+rVV10 gap changes by −47 meV when squeezed and by +46 meV when stretched, so dE/d ln V is 2.31 eV and dE/dP is −44.4 meV per GPa.", "The least direct gap changes by −39 meV when squeezed and by +38 meV when stretched, so its dE/d ln V is 1.92 eV and its dE/dP is −36.8 meV per GPa."]}, "run_times": {"this_property": ["r²SCAN+rVV10 relaxation in a fixed cell, 6 runs (14 atoms, 120 k-points): from 14 s (3 steps) to 19 s (4 steps) on 16 vCPUs (AMD EPYC), summing to 1.7 min.", "r²SCAN+rVV10 single point with band energies, 3 runs (14 atoms, 36 k-points, bands at 52 k-points): 9 to 12 s each on 16 vCPUs (AMD EPYC), summing to 31 s.", "Together these used 35 vCPU-minutes."]}}